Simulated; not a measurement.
{"material": "Sr on InGaP₂(110)", "family": "semiconductors under one contact", "design": {"semiconductor": "InGaP2", "face": "(110)", "contact": "Sr"}, "name": "Sr on InGaP₂(110)", "semiconductor": "InGaP2", "semiconductor_face": "(110)", "contact": "Sr", "contact_structure": "fcc", "contact_space_group": "Fm-3m", "spin": "none, so any magnetic order is left out", "terminating_element": null, "segregated_element": null, "method": "Periodic cells of alternating semiconductor and contact, each with two interfaces and its own orientation of the contact, which takes the strain. The learned potential PET-MAD chose each cell's endings and arrangement. Our DFT code then relaxed all but the semiconductor's middle in r²SCAN (PAW, 480 eV). A barrier joins r²SCAN's Fermi level to the bulk's HSE06 band edges through the electrostatic potential in that middle, with spin–orbit coupling in the valence edge. It and the interface energy are means of the cell's two interfaces. The interface energy is against the bulk semiconductor and the strained contact, whose strain energy is the learned potential's, at the chemical potentials given, which are in the middle of any range that is left free, and against the pure element for any added atoms. That with no reservoir has each cell at the potentials that favour it least, of those that the two crystals allow with the difference between the two mixed elements held as given. A relaxation has settled once its forces are under 0.12 eV/Å and the next step promises under 0.03 eV, or once they are under 0.35 eV/Å and two steps have gained under 0.03 eV.", "check_against_measurements": {"summary": "The calculated electron barriers were compared with 84 published values, for cleanly laid metals and a few silicides on 16 semiconductors, and their difference between two semiconductors under one contact was 0.42 eV off (root mean square), or 0.38 eV without two partly finished cases. Diamond, SiC, GaN and ZnO were then set aside, as their barriers had been 0.6 to 1.2 eV off in separate checks of changing the contact, and on the other eleven it was 0.30 eV off, against 0.58 eV for predicting none, with barriers that were 0.16 eV too low on average, and nearly 0.4 eV on ZnS, ZnTe and CdTe. The difference between two contacts on one III–V crystal was worse than predicting none, and so was that between two nitrides or other such compounds on Si or Ge. On Ge, counting a later comparison, six of the seven contacts that were calculated under 0.35 eV measure 0.49 to 0.60. The ordered alloys, InAs, GaSb, AlSb, AlP, BP, BAs, BeTe, CdSe, the polar faces of CdS, compound contacts on any of these but Si and Ge, hole barriers, interface energies and the effect of changing the face are unchecked.", "properties": {"electron barrier": {"bar": "missed, with an error in a change of 0.42 eV, against a bar of 0.40 and 1.50 for predicting no change, once two partly finished cases are counted", "least_change_taken_as_resolved": "0.45 eV"}}, "failed": {"a barrier's change between two contacts on one III–V crystal": "an error in a change of 0.22 eV, against a bar of 0.40 and 0.17 for predicting no change", "a barrier's change between two nitrides or other such compounds on Si or Ge": "an error in a change of 0.36 eV, against a bar of 0.40 and 0.26 for predicting no change"}}, "notes": ["every interface is clean and at 0 K; the search lets the outer 3 to 4 Å of each crystal mix, which for a reactive metal can take up most or all of the contact, as that may be only 11 Å thick", "the search is short and can miss the lowest arrangement, and the barriers have no image lowering or band bending", "the k-mesh is shifted to leave out the zone's centre, so states at a band's very edge aren't sampled; a negative barrier means that the Fermi level lies in the band, and its size is rough", "VASP supplied the band edges' small steps from the k-mesh to the true extrema, and the spin–orbit shift", "the two mixed elements' chemical potentials differ as the energies of formation of InP and GaP do, or as nearly as the contact allows", "InGaP₂ is an ordered crystal, which stands for the alloy with equal parts"], "caution": "Some of these results are doubtful; see the notes after them.", "electron_barrier_eV": 0.65, "hole_barrier_eV": 1.08, "hse06_band_gap_eV": 1.73, "interface_energy_J_per_m2": -1.9, "interface_energy_with_no_reservoir_J_per_m2": -1.78, "values_are": "means over the cells", "cells_without_a_result": 0, "barrier_standard_error_eV": 0.25, "barrier_standard_error_is": "from the difference between a cell's two interfaces", "chemical_potentials_against_the_elements_eV": {"In": -0.35, "Ga": -0.64, "P": -0.35, "Sr": 0.0}, "cells": [{"contact_face": "(100)", "contact_strains_percent": [3.7, -1.3], "area_angstrom2": 114.3, "formula": "Ga30In31P67Sr31", "electron_barrier_eV": 0.61, "hole_barrier_eV": 1.12, "interface_energy_J_per_m2": -1.89, "rough_electron_barriers_at_the_semiconductors_upper_and_lower_faces_from_the_field_in_its_middle_eV": [0.54, 0.68], "depth_of_the_deepest_atom_whose_bonding_differs_from_the_bulks_angstrom": 3.8, "k_mesh": [4, 2, 1], "largest_force_eV_per_angstrom": 0.094, "relaxation_settled": true, "thickest_mixed_layer_angstrom": 5.5, "contact_atoms": 31, "contact_atoms_over_3.6_angstrom_from_the_semiconductors": 2, "structure_from_the_learned_potential": {"lattice_angstrom": [[-8.004, 5.714, 0.0], [-4.002, -11.427, 0.0], [-4.078, -2.268, 37.557]], "species": ["P", "P", "P", "P", "P", "Sr", "Sr", "Sr", "Sr", "Sr", "Sr", "In", "In", "Sr", "P", "Ga", "Ga", "P", "P", "P", "P", "Ga", "Ga", "Ga", "P", "In", "In", "In", "In", "In", "P", "P", "P", "P", "Ga", "P", "Ga", "P", "Ga", "P", "Ga", "P", "Ga", "P", "P", "In", "P", "In", "P", "In", "P", "In", "P", "In", "Ga", "P", "Ga", "P", "Ga", "P", "Ga", "P", "Ga", "P", "P", "In", "P", "In", "P", "In", "P", "In", "P", "In", "Ga", "P", "Ga", "P", "Ga", "P", "Ga", "P", "Ga", "P", "P", "In", "P", "In", "P", "In", "P", "In", "P", "In", "Ga", "P", "Ga", "P", "Ga", "P", "Ga", "P", "Ga", "P", "P", "P", "P", "P", "P", "In", "In", "In", "In", "In", "Ga", "Ga", "Ga", "Ga", "P", "Ga", "P", "P", "P", "In", "P", "Sr", "P", "In", "P", "Sr", "Sr", "Sr", "Sr", "P", "Sr", "P", "P", "In", "In", "P", "Sr", "Sr", "Sr", "Sr", "Sr", "Sr", "P", "Sr", "Sr", "Sr", "Sr", "Sr", "Sr", "Sr", "Sr", "Sr", "Sr", "Sr", "Sr"], "cartesian_positions_angstrom": [[-6.528, 1.385, -15.698], [-2.496, -6.034, -15.574], [-6.398, -8.732, -14.899], [-8.406, -4.549, -14.741], [-4.29, -2.06, -14.31], [-5.851, 0.602, -12.896], [-2.054, -5.745, -12.652], [-1.929, 0.192, -12.851], [-10.073, -6.176, -12.475], [-6.271, -7.409, -12.149], [-7.887, -3.23, -11.872], [-8.344, 3.033, -11.685], [-3.373, -8.636, -11.658], [-4.01, -2.673, -11.249], [-6.199, 1.707, -10.221], [-4.02, 0.272, -10.298], [-7.841, -0.153, -10.226], [-5.841, -9.841, -10.22], [-5.939, -4.638, -10.159], [-1.879, -4.419, -10.041], [-10.072, -4.493, -9.969], [-8.075, -6.062, -10.087], [-3.914, -6.032, -10.03], [-0.148, -0.19, -9.983], [-4.032, -1.187, -8.166], [-5.972, -2.929, -8.072], [-2.056, -2.839, -7.985], [-6.045, 2.88, -7.988], [-9.937, -2.855, -7.984], [-5.984, -8.568, -8.004], [-7.93, -1.301, -8.074], [-8.012, -7.04, -7.943], [-3.95, -7.048, -7.92], [-8.065, 4.407, -7.918], [-8.004, -5.714, -6.003], [-6.003, 1.308, -6.003], [-8.004, 0.0, -6.003], [-10.005, -4.406, -6.003], [-4.002, -5.714, -6.003], [-2.001, 1.308, -6.003], [-4.002, 0.0, -6.003], [-6.003, -4.406, -6.003], [0.0, 0.0, -6.003], [-2.001, -4.406, -6.003], [-8.004, -7.021, -4.002], [-6.003, 2.857, -4.002], [-8.004, -1.308, -4.002], [-10.005, -2.857, -4.002], [-4.002, -7.021, -4.002], [-6.003, -8.57, -4.002], [-4.002, -1.308, -4.002], [-6.003, -2.857, -4.002], [-8.004, 4.406, -4.002], [-2.001, -2.857, -4.002], [-8.004, -5.714, -2.001], [-6.003, 1.308, -2.001], [-8.004, 0.0, -2.001], [-10.005, -4.406, -2.001], [-4.002, -5.714, -2.001], [-2.001, 1.308, -2.001], [-4.002, 0.0, -2.001], [-6.003, -4.406, -2.001], [0.0, 0.0, -2.001], [-2.001, -4.406, -2.001], [-8.004, -7.021, 0.0], [-6.003, 2.857, 0.0], [-8.004, -1.308, 0.0], [-10.005, -2.857, 0.0], [-4.002, -7.021, 0.0], [-6.003, -8.57, 0.0], [-4.002, -1.308, 0.0], [-6.003, -2.857, 0.0], [-8.004, 4.406, 0.0], [-2.001, -2.857, 0.0], [-8.004, -5.714, 2.001], [-6.003, 1.308, 2.001], [-8.004, 0.0, 2.001], [-10.005, -4.406, 2.001], [-4.002, -5.714, 2.001], [-2.001, 1.308, 2.001], [-4.002, 0.0, 2.001], [-6.003, -4.406, 2.001], [0.0, 0.0, 2.001], [-2.001, -4.406, 2.001], [-8.004, -7.021, 4.002], [-6.003, 2.857, 4.002], [-8.004, -1.308, 4.002], [-10.005, -2.857, 4.002], [-4.002, -7.021, 4.002], [-6.003, -8.57, 4.002], [-4.002, -1.308, 4.002], [-6.003, -2.857, 4.002], [-8.004, 4.406, 4.002], [-2.001, -2.857, 4.002], [-8.004, -5.714, 6.003], [-6.003, 1.308, 6.003], [-8.004, 0.0, 6.003], [-10.005, -4.406, 6.003], [-4.002, -5.714, 6.003], [-2.001, 1.308, 6.003], [-4.002, 0.0, 6.003], [-6.003, -4.406, 6.003], [0.0, 0.0, 6.003], [-2.001, -4.406, 6.003], [-3.883, -7.074, 7.952], [-8.081, -7.005, 8.018], [-8.012, -1.24, 7.97], [-7.989, 4.396, 8.014], [-4.003, -1.455, 7.984], [-6.13, -2.915, 8.028], [-9.854, -2.983, 8.156], [-5.966, -8.494, 7.994], [-1.924, -2.951, 8.059], [-6.022, 2.795, 8.043], [-3.941, 0.314, 9.46], [-8.522, -5.128, 9.465], [-4.193, -5.869, 9.962], [-8.222, 5.462, 10.114], [-6.212, -4.531, 10.041], [-7.966, -0.108, 10.055], [-2.017, 1.381, 10.026], [-2.047, -4.325, 10.229], [-5.942, 1.216, 10.198], [-10.08, -2.678, 11.177], [-10.153, -5.24, 11.319], [-4.58, -2.5, 11.254], [-4.123, -7.098, 11.951], [-1.099, -2.148, 11.784], [-7.809, -1.609, 11.956], [-5.428, 3.521, 11.998], [-7.436, -4.681, 12.789], [-5.512, -9.572, 12.841], [-1.967, -5.451, 13.143], [-2.991, -1.07, 13.418], [-5.881, 0.21, 13.475], [-7.76, 2.525, 13.738], [-7.409, -7.723, 14.193], [-4.316, -2.986, 14.918], [-0.494, -0.893, 14.824], [-10.246, -1.128, 15.96], [-9.036, 1.652, 16.443], [-7.455, -2.037, 16.279], [-5.116, -6.189, 15.429], [-11.077, -3.952, 16.39], [-5.626, 3.498, 16.028], [-3.234, 0.211, 16.167], [-6.104, 0.577, 16.6], [-10.641, -0.981, 18.909], [-8.276, -5.143, 19.234], [-6.339, -8.564, 19.114], [-8.442, 4.738, 19.427], [-6.026, 1.013, 19.481], [-4.423, -2.792, 18.57], [-11.533, -3.764, 21.924], [-5.4, 4.193, 22.436], [-3.342, 0.214, 22.442], [-9.113, 1.709, 21.736], [-7.822, -1.977, 21.414], [-5.353, -5.488, 22.247]]}, "structure_relaxed_in_r2scan": {"lattice_angstrom": [[-8.004, 5.714, 0.0], [-4.002, -11.427, 0.0], [-4.037, -2.256, 37.573]], "species": ["P", "P", "P", "P", "P", "Sr", "Sr", "Sr", "Sr", "Sr", "Sr", "In", "In", "Sr", "P", "Ga", "Ga", "P", "P", "P", "P", "Ga", "Ga", "Ga", "P", "In", "In", "In", "In", "In", "P", "P", "P", "P", "Ga", "P", "Ga", "P", "Ga", "P", "Ga", "P", "Ga", "P", "P", "In", "P", "In", "P", "In", "P", "In", "P", "In", "Ga", "P", "Ga", "P", "Ga", "P", "Ga", "P", "Ga", "P", "P", "In", "P", "In", "P", "In", "P", "In", "P", "In", "Ga", "P", "Ga", "P", "Ga", "P", "Ga", "P", "Ga", "P", "P", "In", "P", "In", "P", "In", "P", "In", "P", "In", "Ga", "P", "Ga", "P", "Ga", "P", "Ga", "P", "Ga", "P", "P", "P", "P", "P", "P", "In", "In", "In", "In", "In", "Ga", "Ga", "Ga", "Ga", "P", "Ga", "P", "P", "P", "In", "P", "Sr", "P", "In", "P", "Sr", "Sr", "Sr", "Sr", "P", "Sr", "P", "P", "In", "In", "P", "Sr", "Sr", "Sr", "Sr", "Sr", "Sr", "P", "Sr", "Sr", "Sr", "Sr", "Sr", "Sr", "Sr", "Sr", "Sr", "Sr", "Sr", "Sr"], "cartesian_positions_angstrom": [[-6.569, 1.327, -15.662], [-2.509, -6.019, -15.568], [-6.508, -8.646, -14.796], [-8.413, -4.499, -14.867], [-4.343, -2.11, -14.307], [-5.791, 0.586, -12.887], [-1.982, -5.657, -12.683], [-1.869, 0.273, -12.873], [-10.029, -6.074, -12.536], [-6.257, -7.472, -11.962], [-7.842, -3.21, -11.979], [-8.274, 3.032, -11.642], [-3.176, -8.546, -11.816], [-3.978, -2.684, -11.272], [-6.168, 1.712, -10.231], [-4.005, 0.23, -10.221], [-7.831, -0.136, -10.192], [-5.942, -9.922, -10.154], [-5.948, -4.58, -10.153], [-1.92, -4.448, -10.021], [-10.097, -4.43, -10.006], [-8.1, -5.93, -10.046], [-3.903, -6.031, -10.045], [-0.139, -0.148, -9.966], [-4.038, -1.211, -8.137], [-5.974, -2.93, -8.081], [-2.052, -2.849, -7.998], [-6.035, 2.881, -8.001], [-9.955, -2.85, -7.993], [-5.992, -8.578, -8.005], [-7.94, -1.304, -8.054], [-8.01, -7.026, -7.949], [-3.972, -7.053, -7.925], [-8.055, 4.403, -7.919], [-8.004, -5.714, -6.003], [-6.003, 1.308, -6.003], [-8.004, 0.0, -6.003], [-10.005, -4.406, -6.003], [-4.002, -5.714, -6.003], [-2.001, 1.308, -6.003], [-4.002, 0.0, -6.003], [-6.003, -4.406, -6.003], [0.0, 0.0, -6.003], [-2.001, -4.406, -6.003], [-8.004, -7.021, -4.002], [-6.003, 2.857, -4.002], [-8.004, -1.308, -4.002], [-10.005, -2.857, -4.002], [-4.002, -7.021, -4.002], [-6.003, -8.57, -4.002], [-4.002, -1.308, -4.002], [-6.003, -2.857, -4.002], [-8.004, 4.406, -4.002], [-2.001, -2.857, -4.002], [-8.004, -5.714, -2.001], [-6.003, 1.308, -2.001], [-8.004, 0.0, -2.001], [-10.005, -4.406, -2.001], [-4.002, -5.714, -2.001], [-2.001, 1.308, -2.001], [-4.002, 0.0, -2.001], [-6.003, -4.406, -2.001], [0.0, 0.0, -2.001], [-2.001, -4.406, -2.001], [-8.004, -7.021, 0.0], [-6.003, 2.857, 0.0], [-8.004, -1.308, 0.0], [-10.005, -2.857, 0.0], [-4.002, -7.021, 0.0], [-6.003, -8.57, 0.0], [-4.002, -1.308, 0.0], [-6.003, -2.857, 0.0], [-8.004, 4.406, 0.0], [-2.001, -2.857, 0.0], [-8.004, -5.714, 2.001], [-6.003, 1.308, 2.001], [-8.004, 0.0, 2.001], [-10.005, -4.406, 2.001], [-4.002, -5.714, 2.001], [-2.001, 1.308, 2.001], [-4.002, 0.0, 2.001], [-6.003, -4.406, 2.001], [0.0, 0.0, 2.001], [-2.001, -4.406, 2.001], [-8.004, -7.021, 4.002], [-6.003, 2.857, 4.002], [-8.004, -1.308, 4.002], [-10.005, -2.857, 4.002], [-4.002, -7.021, 4.002], [-6.003, -8.57, 4.002], [-4.002, -1.308, 4.002], [-6.003, -2.857, 4.002], [-8.004, 4.406, 4.002], [-2.001, -2.857, 4.002], [-8.004, -5.714, 6.003], [-6.003, 1.308, 6.003], [-8.004, 0.0, 6.003], [-10.005, -4.406, 6.003], [-4.002, -5.714, 6.003], [-2.001, 1.308, 6.003], [-4.002, 0.0, 6.003], [-6.003, -4.406, 6.003], [0.0, 0.0, 6.003], [-2.001, -4.406, 6.003], [-3.891, -7.042, 7.944], [-8.037, -7.026, 7.989], [-8.008, -1.234, 7.973], [-7.972, 4.4, 7.998], [-4.011, -1.434, 7.996], [-6.13, -2.92, 8.042], [-9.871, -2.975, 8.162], [-5.943, -8.503, 8.0], [-1.919, -2.933, 8.066], [-5.997, 2.812, 8.044], [-3.955, 0.366, 9.468], [-8.487, -5.159, 9.436], [-4.221, -5.896, 9.996], [-8.17, 5.426, 10.124], [-6.192, -4.536, 10.055], [-7.947, -0.041, 10.032], [-1.988, 1.374, 10.02], [-1.988, -4.299, 10.238], [-5.934, 1.306, 10.215], [-10.136, -2.683, 11.016], [-10.06, -5.321, 11.318], [-4.427, -2.542, 11.156], [-4.158, -7.117, 11.971], [-0.994, -2.188, 11.812], [-7.843, -1.543, 11.875], [-5.106, 3.457, 12.173], [-7.479, -4.333, 12.773], [-5.26, -9.769, 12.795], [-1.982, -5.491, 13.149], [-2.972, -1.18, 13.417], [-5.882, 0.124, 13.537], [-7.653, 2.512, 13.768], [-7.213, -8.407, 14.575], [-4.321, -3.088, 14.807], [-0.533, -0.984, 14.875], [-10.303, -1.136, 15.968], [-9.047, 1.6, 16.455], [-7.514, -2.092, 16.399], [-5.214, -6.266, 15.375], [-11.117, -3.942, 16.394], [-5.642, 3.474, 16.118], [-3.235, 0.332, 16.081], [-6.131, 0.49, 16.634], [-10.782, -0.913, 18.938], [-8.161, -5.061, 19.239], [-6.466, -8.562, 19.125], [-8.464, 4.731, 19.429], [-6.131, 0.95, 19.509], [-4.395, -2.663, 18.548], [-11.541, -3.77, 21.891], [-5.413, 4.098, 22.397], [-3.355, 0.211, 22.404], [-9.212, 1.732, 21.77], [-7.82, -1.94, 21.478], [-5.316, -5.426, 22.251]]}}, {"contact_face": "(100)", "contact_strains_percent": [-1.6, -6.3], "area_angstrom2": 68.6, "formula": "Ga19In21P42Sr20", "electron_barrier_eV": 0.7, "hole_barrier_eV": 1.04, "interface_energy_J_per_m2": -1.9, "rough_electron_barriers_at_the_semiconductors_upper_and_lower_faces_from_the_field_in_its_middle_eV": [0.2, 1.2], "k_mesh": [6, 2, 1], "largest_force_eV_per_angstrom": 0.103, "relaxation_settled": true, "thickest_mixed_layer_angstrom": 5.5, "contact_atoms": 20, "contact_atoms_over_3.6_angstrom_from_the_semiconductors": 1, "structure_from_the_learned_potential": {"lattice_angstrom": [[0.0, 5.714, 0.0], [-12.006, 0.0, 0.0], [-0.823, -2.536, 39.464]], "species": ["P", "In", "In", "P", "P", "P", "Sr", "Sr", "Sr", "Sr", "In", "P", "P", "Ga", "P", "Ga", "Ga", "In", "In", "In", "P", "P", "P", "Ga", "P", "Ga", "P", "Ga", "P", "P", "In", "P", "In", "P", "In", "Ga", "P", "Ga", "P", "Ga", "P", "P", "In", "P", "In", "P", "In", "Ga", "P", "Ga", "P", "Ga", "P", "P", "In", "P", "In", "P", "In", "Ga", "P", "Ga", "P", "Ga", "P", "P", "P", "P", "In", "In", "In", "Ga", "Ga", "Ga", "P", "P", "P", "Sr", "In", "P", "Ga", "P", "Sr", "Sr", "In", "In", "Sr", "P", "P", "P", "Sr", "Sr", "Sr", "Sr", "Sr", "Sr", "Sr", "Sr", "Sr", "Sr", "Sr", "Sr"], "cartesian_positions_angstrom": [[-3.52, 1.482, -14.94], [-9.726, 1.937, -15.469], [0.101, 4.269, -15.618], [-5.046, 5.645, -14.206], [-7.888, 3.116, -13.711], [-10.962, 5.98, -13.887], [-1.952, -0.082, -12.844], [-4.709, 2.806, -12.412], [-7.919, 5.993, -12.772], [-11.089, 3.036, -12.416], [-7.961, 3.168, -10.986], [-6.163, 1.326, -10.162], [-2.008, 1.534, -10.362], [-3.832, 5.43, -10.291], [-9.857, 1.339, -10.168], [-8.02, 5.613, -9.646], [-0.114, -0.21, -10.28], [-5.895, 2.823, -8.028], [-1.993, 2.823, -8.123], [-10.104, 2.823, -8.028], [-3.973, 4.472, -8.044], [-0.018, 4.48, -8.048], [-7.999, 4.272, -7.797], [-8.004, 0.0, -6.003], [-10.005, 1.308, -6.003], [-4.002, 0.0, -6.003], [-6.003, 1.308, -6.003], [0.0, 0.0, -6.003], [-2.001, 1.308, -6.003], [-8.004, 4.406, -4.002], [-10.005, 2.857, -4.002], [-4.002, 4.406, -4.002], [-6.003, 2.857, -4.002], [0.0, 4.406, -4.002], [-2.001, 2.857, -4.002], [-8.004, 0.0, -2.001], [-10.005, 1.308, -2.001], [-4.002, 0.0, -2.001], [-6.003, 1.308, -2.001], [0.0, 0.0, -2.001], [-2.001, 1.308, -2.001], [-8.004, 4.406, 0.0], [-10.005, 2.857, 0.0], [-4.002, 4.406, 0.0], [-6.003, 2.857, 0.0], [0.0, 4.406, 0.0], [-2.001, 2.857, 0.0], [-8.004, 0.0, 2.001], [-10.005, 1.308, 2.001], [-4.002, 0.0, 2.001], [-6.003, 1.308, 2.001], [0.0, 0.0, 2.001], [-2.001, 1.308, 2.001], [-8.004, 4.406, 4.002], [-10.005, 2.857, 4.002], [-4.002, 4.406, 4.002], [-6.003, 2.857, 4.002], [0.0, 4.406, 4.002], [-2.001, 2.857, 4.002], [-8.004, 0.0, 6.003], [-10.005, 1.308, 6.003], [-4.002, 0.0, 6.003], [-6.003, 1.308, 6.003], [0.0, 0.0, 6.003], [-2.001, 1.308, 6.003], [-4.049, 4.351, 7.926], [-11.978, 4.492, 8.016], [-7.982, 4.408, 8.087], [-1.959, 2.932, 7.925], [-10.001, 2.886, 8.002], [-6.046, 2.675, 8.092], [-3.695, 5.651, 9.842], [-11.942, 5.885, 9.956], [-8.247, 5.656, 10.151], [-10.028, 1.527, 10.149], [-1.954, 1.506, 10.032], [-5.95, 1.126, 10.315], [-5.8, 3.955, 11.158], [-2.541, 3.611, 11.512], [-0.105, 4.574, 11.909], [-10.349, 2.917, 12.175], [-8.439, 4.388, 12.252], [-3.106, 0.641, 12.957], [-7.628, 1.519, 13.243], [-11.509, 0.718, 13.881], [-4.48, 3.491, 14.003], [-0.972, 3.524, 14.547], [-10.411, -0.929, 15.802], [-3.432, -1.149, 16.235], [-7.154, 1.704, 16.646], [-10.051, 1.956, 16.77], [-7.256, -1.154, 15.81], [-4.204, 1.711, 16.686], [-0.84, -0.414, 17.459], [-10.117, -0.813, 20.394], [-7.152, 1.914, 19.612], [-4.141, -1.029, 19.479], [-1.074, 2.025, 20.401], [-9.505, 2.183, 23.234], [-7.044, -0.644, 23.35], [-4.303, 1.839, 23.105], [-1.705, -1.068, 23.212]]}, "structure_relaxed_in_r2scan": {"lattice_angstrom": [[0.0, 5.714, 0.0], [-12.006, 0.0, 0.0], [-0.788, -2.515, 39.501]], "species": ["P", "In", "In", "P", "P", "P", "Sr", "Sr", "Sr", "Sr", "In", "P", "P", "Ga", "P", "Ga", "Ga", "In", "In", "In", "P", "P", "P", "Ga", "P", "Ga", "P", "Ga", "P", "P", "In", "P", "In", "P", "In", "Ga", "P", "Ga", "P", "Ga", "P", "P", "In", "P", "In", "P", "In", "Ga", "P", "Ga", "P", "Ga", "P", "P", "In", "P", "In", "P", "In", "Ga", "P", "Ga", "P", "Ga", "P", "P", "P", "P", "In", "In", "In", "Ga", "Ga", "Ga", "P", "P", "P", "Sr", "In", "P", "Ga", "P", "Sr", "Sr", "In", "In", "Sr", "P", "P", "P", "Sr", "Sr", "Sr", "Sr", "Sr", "Sr", "Sr", "Sr", "Sr", "Sr", "Sr", "Sr"], "cartesian_positions_angstrom": [[-3.524, 1.499, -14.955], [-9.776, 1.889, -15.438], [0.095, 4.242, -15.616], [-4.962, 5.676, -14.138], [-7.886, 3.097, -13.734], [-10.96, 5.922, -13.875], [-1.962, -0.048, -12.849], [-4.699, 2.826, -12.428], [-7.9, 5.976, -12.794], [-11.143, 2.999, -12.417], [-7.97, 3.163, -10.991], [-6.156, 1.326, -10.176], [-2.018, 1.53, -10.376], [-3.877, 5.444, -10.28], [-9.833, 1.348, -10.176], [-8.005, 5.611, -9.66], [-0.093, -0.225, -10.279], [-5.908, 2.815, -8.043], [-1.997, 2.818, -8.15], [-10.093, 2.818, -8.041], [-3.979, 4.464, -8.03], [-0.017, 4.471, -8.032], [-8.001, 4.273, -7.79], [-8.004, 0.0, -6.003], [-10.005, 1.308, -6.003], [-4.002, 0.0, -6.003], [-6.003, 1.308, -6.003], [0.0, 0.0, -6.003], [-2.001, 1.308, -6.003], [-8.004, 4.406, -4.002], [-10.005, 2.857, -4.002], [-4.002, 4.406, -4.002], [-6.003, 2.857, -4.002], [0.0, 4.406, -4.002], [-2.001, 2.857, -4.002], [-8.004, 0.0, -2.001], [-10.005, 1.308, -2.001], [-4.002, 0.0, -2.001], [-6.003, 1.308, -2.001], [0.0, 0.0, -2.001], [-2.001, 1.308, -2.001], [-8.004, 4.406, 0.0], [-10.005, 2.857, 0.0], [-4.002, 4.406, 0.0], [-6.003, 2.857, 0.0], [0.0, 4.406, 0.0], [-2.001, 2.857, 0.0], [-8.004, 0.0, 2.001], [-10.005, 1.308, 2.001], [-4.002, 0.0, 2.001], [-6.003, 1.308, 2.001], [0.0, 0.0, 2.001], [-2.001, 1.308, 2.001], [-8.004, 4.406, 4.002], [-10.005, 2.857, 4.002], [-4.002, 4.406, 4.002], [-6.003, 2.857, 4.002], [0.0, 4.406, 4.002], [-2.001, 2.857, 4.002], [-8.004, 0.0, 6.003], [-10.005, 1.308, 6.003], [-4.002, 0.0, 6.003], [-6.003, 1.308, 6.003], [0.0, 0.0, 6.003], [-2.001, 1.308, 6.003], [-4.046, 4.356, 7.928], [-11.983, 4.499, 8.015], [-7.977, 4.411, 8.076], [-1.962, 2.935, 7.928], [-10.0, 2.891, 8.012], [-6.039, 2.665, 8.104], [-3.691, 5.676, 9.836], [-11.951, 5.883, 9.975], [-8.259, 5.635, 10.152], [-10.026, 1.524, 10.143], [-1.961, 1.541, 10.043], [-5.922, 1.137, 10.294], [-5.808, 3.96, 11.177], [-2.526, 3.646, 11.532], [-0.088, 4.524, 11.899], [-10.346, 2.87, 12.171], [-8.464, 4.379, 12.236], [-3.142, 0.698, 12.973], [-7.552, 1.494, 13.291], [-11.511, 0.689, 13.803], [-4.549, 3.599, 14.043], [-0.97, 3.516, 14.599], [-10.455, -0.859, 15.761], [-3.394, -1.166, 16.265], [-7.16, 1.75, 16.629], [-10.083, 1.988, 16.798], [-7.315, -1.114, 15.858], [-4.194, 1.688, 16.688], [-0.831, -0.535, 17.584], [-10.118, -0.861, 20.474], [-7.171, 1.875, 19.61], [-4.153, -1.07, 19.477], [-1.05, 2.0, 20.397], [-9.504, 2.145, 23.256], [-7.029, -0.687, 23.383], [-4.307, 1.855, 23.152], [-1.684, -1.062, 23.104]]}}], "notes_on_the_results": {"notes": ["in cell 1 the two interfaces together are rich in the semiconductor's anions, as the search could choose among a face's endings and add atoms; a real contact with fewer to draw on could have another barrier", "in each cell part of the thin contact has sheared or left its crystal's sites, and the interface energy includes what that gained", "in all of its cells the two crystals have mixed, so the interface isn't abrupt: the barrier there is that of the mixed layer found, and not of the contact's own crystal and face, and the interface energy includes the heat of that reaction, as far as this thin cell and short search let it go", "the search could add or remove atoms at the chemical potentials given, as if from a reservoir, and the interface energy includes what that gained; had the two crystals been their only source, with pure elements left over or the alloy's proportions shifted, the same cells would give −1.78 J/m², or less if those elements reacted in turn"]}, "run_times": ["structure search with the learned potential PET-MAD, 2 runs (102 to 159 atoms): 514 to 698 s each on 16 vCPUs (AMD EPYC).", "r²SCAN relaxation in our DFT code, 2 runs (102 to 159 atoms): 105 to 360 s each on 16 vCPUs (AMD EPYC).", "r²SCAN single point in our DFT code (159 atoms): 2,152 s on 16 vCPUs (Intel Xeon).", "r²SCAN single point in our DFT code (102 atoms): 114 s on 16 vCPUs (Intel Xeon)."]}